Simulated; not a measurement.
{"formula": "Zn2FeNpO6", "space_group": "P-1", "property": "band gap", "method": {"name": "HSE06, without phonons or spin–orbit coupling", "program": "dft", "known_error": "We have no test on such magnets, and in our tests on four magnetic dioxides of actinides HSE06 missed the measured gap by 0.3 eV on average."}, "notes": ["The least direct gap is taken within one spin.", "Spin–orbit coupling, which is left out, splits a partly filled f shell, and may change this gap markedly.", "Coordinates of k are in the reciprocal axes of the conventional cell.", "The remaining notes are on the crystal's structure and ground state.", "A partly filled 5f shell has several states in r²SCAN, and a calculation can end in one that is up to 0.1 eV per atom above the lowest, with another gap and another ranking of the magnetic orders.", "The ground state's moments on neptunium are the spins alone, without the orbital moments that spin–orbit coupling brings. The real moments on neptunium, and their order, may be quite different, or they may vanish.", "r²SCAN puts the filled 5f levels of neptunium too high and the empty ones too low, so the real gap may be much wider than r²SCAN's, as it was by 1.5 to 2 eV in our tests of three dioxides.", "r²SCAN+U can choose the wrong magnetic order, or give one to a crystal that really has none."], "caution": "Some of these results are doubtful; see the notes after them.", "structure": {"cell": {"a": 5.245, "b": 5.312, "c": 5.714, "alpha": 90.58, "beta": 116.77, "gamma": 119.2}, "sites": [["Zn", "2i", 0.4346, 0.7194, 0.1394], ["Fe", "1a", 0, 0, 0], ["Np", "1g", 0, 0.5, 0.5], ["O", "2i", 0.1317, 0.7273, 0.2438], ["O", "2i", 0.1578, 0.8902, 0.7711], ["O", "2i", 0.4878, 0.599, 0.7654]], "relaxed_in": "r²SCAN+U (U = 2.5 eV on Fe)", "starting_structure": "a calculated one from the Alexandria database"}, "values": {"band_gap_eV": 1.84, "gap_type": "between opposite spins", "valence_top_at": "zone-boundary point k = (0.5, −0.5, 0)", "conduction_bottom_at": "zone-boundary point k = (0.5, −0.5, 0)", "least_direct_gap_eV": 3.23, "least_direct_gap_at": "zone-boundary point k = (0.5, −0.5, 0)", "band_gap_with_spin_orbit_eV": null, "sizes_of_the_largest_moments_within_atomic_spheres_μB": {"Fe": 4.08, "Np": 1.79}}, "ground_state": {"method": "r²SCAN+U", "program": "dft", "energy_above_hull_meV_per_atom": 104, "band_gap_eV": 0.66, "band_gap_with_spin_orbit_eV": 0.62, "magnetic_order": "ferromagnetic"}, "notes_on_the_results": {"notes": ["The valence top is in the majority spin, and the conduction bottom in the other.", "HSE06's state is the lower of two that were found with the d or f orbitals filled differently, by 25 meV per atom.", "HSE06's run for the gap ends with other moments than the ground state's: the net moment per formula unit goes from 5.00 to 7.00 μB.", "HSE06 with spin–orbit coupling isn't set up here for magnets. The change that the coupling makes in r²SCAN+U would leave a gap of 1.79 eV, but what it does to this partly filled shell there needn't hold in HSE06."]}, "run_times": {"this_property": ["HSE06 single point with band energies, 2 runs (10 atoms, 60 k-points, bands at 6 k-points, spin-polarised): 4.3 to 4.8 min each on 16 vCPUs (Intel Xeon).", "PBEsol+U single point, 2 runs (10 atoms, 3×3×3 k-mesh, spin-polarised): 9 to 21 s each on 4 vCPUs (Intel Xeon).", "PBEsol+U search for the lowest filling of the orbitals (10 atoms, 3×3×3 k-mesh, spin-polarised, light settings): 50 s on 4 vCPUs (Intel Xeon).", "Together these used 2.5 vCPU-hours."]}}